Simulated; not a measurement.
{"formula": "Ti4NbRu5", "space_group": "P4/mmm", "property": "orbital make-up of the electronic states", "method": {"name": "r²SCAN, with Löwdin's projections of the states", "program": "our DFT code", "known_error": "In our tests on 61 crystals, our DFT code and VASP agreed within 0.05 eV on a centre and 1 point on a share nine times in ten, but another choice of orbitals often changes a share by 10 to 60% of itself, and typically moves a centre by 0.1 eV, or by 0.3 for an early metal's d and 0.7 for a metal's p."}, "notes": ["Our DFT code projects the states on free atoms' orbitals, made orthogonal by Löwdin's method, and our own script averages over energy, so counts and shares are approximate.", "A shell's centre is the mean energy of the middle 80% of its filled states, over all its element's atoms, and its marks are the means around their 10% and 90% points. Its count includes its share of the bonds, so a formally empty shell has one too.", "Energies are from the Fermi level, and states are counted down to −12 eV, or −17 for Ti 3d and Nb 4d. A shell may have gaps between its marks, so its centre is a mean and needn't be a level. Weight in a distant band can pull a mark far out, and the centre too.", "Densities of states are of both spins, and are converged to about 5%, except beside narrow peaks and in dips. Those at the Fermi level are averaged over about 0.1 eV, so beside a steep edge they take in its tail.", "The rest of the states lies in shells that aren't named, such as most elements' outer s, or in no orbital, as between the atoms. Most metals' empty p shells aren't projected on, so their neighbours' counts and shares take in part of that weight."], "structure": {"cell": {"a": 3.079, "c": 15.471}, "sites": [["Ti", "2g", 0, 0, 0.2045], ["Ti", "2g", 0, 0, 0.4015], ["Nb", "1a", 0, 0, 0], ["Ru", "1d", 0.5, 0.5, 0.5], ["Ru", "2h", 0.5, 0.5, 0.1058], ["Ru", "2h", 0.5, 0.5, 0.3021]], "relaxed_in": "r²SCAN", "starting_structure": "a calculated one from the Alexandria database"}, "values": {"filled_shells": {"Ti 3d": {"electrons_per_atom": 2.7, "centre_eV": -2.92, "lower_mark_eV": -4.7, "upper_mark_eV": -1.1}, "Nb 4d": {"electrons_per_atom": 4.1, "centre_eV": -3.42, "lower_mark_eV": -5.3, "upper_mark_eV": -0.8}, "Ru 4d": {"electrons_per_atom": 7.4, "centre_eV": -3.27, "lower_mark_eV": -4.8, "upper_mark_eV": -1.7}}, "states_at_the_fermi_level_per_eV_per_atom": 0.35, "mean_states_per_eV_per_atom_in_ranges_from_the_fermi_level": {"−1.5 to 0 eV": 0.41, "−0.3 to 0 eV": 0.29, "0 to 0.3 eV": 0.44, "0 to 1.5 eV": 1.49}, "shares_at_the_fermi_level_percent": {"Ti 3d": 30, "Ru 4d": 30, "Nb 4d": 28, "the rest": 12}, "states_at_the_fermi_level_per_eV_per_atom_of_its_element": {"Ti 3d": 0.27, "Nb 4d": 0.99, "Ru 4d": 0.21}}, "ground_state": {"method": "r²SCAN", "program": "our DFT code", "energy_above_hull_meV_per_atom": 8, "magnetic_order": "none"}, "notes_on_the_results": {"notes": ["Within 1.5 eV of the Fermi level the density of states, per eV and atom and averaged over about 0.1 eV, is highest (2.44) at +0.95 eV. Within 1.5 eV of the Fermi level it is lowest (0.25) at −0.35 eV."]}, "run_times": {"this_property": ["Our DFT code, r²SCAN single point with density of states (10 atoms, 432 k-points, 2,205-point k-mesh for the density of states): 18 s on 16 vCPUs (AMD EPYC)."]}}